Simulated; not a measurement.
{"formula": "Nb2MoIr", "space_group": "P4/mmm", "property": "Mössbauer parameters", "of": {"nucleus": "193Ir"}, "method": {"name": "r²SCAN", "program": "dft", "known_error": "These runs use's own PAW data, which differ from the ground state's."}, "notes": ["Spin–orbit coupling is left out, which can move the gradients at and beside Ir. In our tests it moved some heavy elements' by next to nothing, and Bi's in Bi₂Se₃ by over half."], "structure": {"cell": {"a": 4.46, "c": 3.295}, "sites": [["Nb", "2e", 0, 0.5, 0.5], ["Mo", "1a", 0, 0, 0], ["Ir", "1c", 0.5, 0.5, 0]], "relaxed_in": "r²SCAN", "starting_structure": "a calculated one from the Alexandria database"}, "values": {"sites": {"Ir": {"isomer_shift_mm_per_s": 1.57, "quadrupole_splitting_mm_per_s": 3.13, "Vzz_1e21_V_per_m2": 20.3, "asymmetry": 0, "Vzz_axis": "along c"}}}, "ground_state": {"method": "r²SCAN", "program": "dft", "energy_above_hull_meV_per_atom": 50, "magnetic_order": "none"}, "notes_on_the_results": {"notes": ["The parameters are for atoms at rest. Velocities are for the γ ray of 73 keV. The splitting has the sign of eQVzz, for the ground level's tabulated quadrupole moment Q of +751 mb (Stone, IAEA, INDC(NDS)-0833, 2021).", "By Löwdin's projections in the DFT code, Ir's d orbitals hold 7.86 electrons, and dxy + dx²−y² − (dxz + dyz)/2 − dz² is −0.04, with z along the axis of Vzz. These counts move charge from anions to cations, so they compare only between sites with like neighbours, and to about 0.03 electron. A positive imbalance makes Vzz more positive, but uneven p orbitals, which aren't counted, often outweigh it.", "The isomer shift is against Ir metal, from the density at the nucleus by a straight line that is fitted to the measured shifts of 7 sites. So few sites make the known error itself unsure, and five of them are complex ions, which we calculated in salts of our own choice."]}, "run_times": {"this_property": ["r²SCAN single point with electric field gradients (4 atoms, 14,904 k-points): 40 s on 4 vCPUs (Intel Xeon).", "r²SCAN single point with electric field gradients on a coarser k-mesh as a check (4 atoms, 5,746 k-points): 24 s on 4 vCPUs (Intel Xeon).", "r²SCAN single point (4 atoms, 3,146 k-points): 17 s on 4 vCPUs (AMD EPYC).", "Together these used 5.4 vCPU-minutes."]}}